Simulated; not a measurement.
{"formula": "TlUWO6", "space_group": "Imma", "property": "relaxed structure and formation energy", "method": {"name": "r²SCAN+U (U = 1 eV on uranium and 3 eV on W)", "program": "dft", "known_error": "On oxides and halides of Ce and uranium in our tests, it missed measured formation enthalpies by 0.04 eV per atom on average."}, "notes": ["A learned potential took the relaxation's first steps, and DFT finished it. No distortion of lower symmetry was looked for, except any that an order of spins or orbitals brings, so the crystal may be unstable against one.", "The values with spin–orbit coupling rest on a further run, with no atom moved and the spins started along c. All the others leave it out.", "The hull is built from a list of measured and predicted phases of these elements, in the same method. Most of those were relaxed by a learned potential and then loosely by DFT, which in a few left the potential's cell as it was.", "The energies of the metals with a U, and of O₂, F₂ and Cl₂, each have a shift that is fitted to measured formation enthalpies.", "A label such as O1 counts that element's sites, in the structure's order.", "Our list of phases has no other structure of this formula, so none was compared.", "The moments on uranium are the spins alone, without the orbital moment, which opposes the spin and is usually as large or larger. The real moments on uranium, and their order, may be quite different, or they may vanish.", "Uranium has no stable isotope, so this crystal is radioactive.", "Its gap is called direct or indirect in the zone of the magnetic cell, which is twice as large as the crystal's primitive cell and folds its bands.", "The formation energy isn't corrected for spin–orbit coupling.", "In our tests on UO₂, CeO₂ and CeF₃, the gap in r²SCAN+U was about 1 to 3 eV too narrow (against the measured gaps in Chen and Kaltsoyannis, J. Phys. Chem. C 126, 11426, 2022; Lukens et al., Chemical Science, 2023; and Itoh et al., Journal of Luminescence, 2009).", "With spin–orbit coupling a gap in r²SCAN+U is usually too narrow, so it needn't be nearer the real one than the gap without.", "r²SCAN+U can choose the wrong magnetic order, or give one to a crystal that really has none."], "caution": "Some of these results are doubtful; see the notes after them.", "structure": {"cell": {"a": 7.372, "b": 7.77, "c": 10.918}, "sites": [["Tl", "4e", 0, 0.25, 0.6718], ["U", "4a", 0, 0, 0], ["W", "4c", 0.25, 0.25, 0.25], ["O", "4e", 0, 0.25, 0.2965], ["O", "4e", 0, 0.25, 0.9171], ["O", "16j", 0.2009, 0.0745, 0.1323]], "relaxed_in": "r²SCAN+U (U = 1 eV on uranium and 3 eV on W)", "before_relaxation": {"source": "a calculated one from the Alexandria database", "space_group": "Imma", "cell": {"a": 7.485, "b": 7.837, "c": 11.008}, "sites": [["Tl", "4e", 0, 0.25, 0.6688], ["U", "4a", 0, 0, 0], ["W", "4c", 0.25, 0.25, 0.25], ["O", "4e", 0, 0.25, 0.2989], ["O", "4e", 0, 0.25, 0.9199], ["O", "16j", 0.1992, 0.0728, 0.1312]]}}, "values": {"formation_energy_eV_per_atom": -2.48, "energy_above_hull_meV_per_atom": 48, "band_gap_eV": 1.62, "gap_is_direct": true, "least_direct_gap_eV": 1.62, "density_g_per_cm3": 7.67, "volume_Å3_per_atom": 17.37, "magnetic_order": "antiferromagnetic", "kind_of_order_is_decided_in_this_method": true, "net_moment_μB_per_formula_unit": 0.0, "band_gap_with_spin_orbit_eV": 1.36, "dimensions_of_bonding": 3, "is_polar": false, "nearest_neighbours_Å": {"W–O": 1.91, "U–O": 2.14, "Tl–O": 2.68}, "neighbours": {"Tl": "1 O at 2.68 Å [4 more O at 3.38 Å]", "U": "6 O (2 at 2.14 and 4 at 2.15 Å) [UO₆ octahedron]", "W": "6 O at 1.91 Å [WO₆ octahedron]", "O1": "2 W at 1.91 Å (149° apart)", "O2": "2 U at 2.14 Å (130° apart) and 1 Tl at 2.68 Å", "O3": "1 W at 1.91 Å and 1 U at 2.15 Å"}, "shortest_distances_of_other_pairs_Å": {"W–W": 3.69, "U–W": 3.82, "U–U": 3.89}, "lowest_mixture_of_other_formulas": [{"formula": "Tl2W2O7", "space_group": "P2_1/c", "share_of_atoms": 0.611, "formation_energy_eV_per_atom": -1.925, "structure_is_by_analogy": true}, {"formula": "U2O5", "space_group": "C2/c", "share_of_atoms": 0.389, "formation_energy_eV_per_atom": -3.477, "structure_is_by_analogy": true}], "energy_above_that_mixture_meV_per_atom": 48}, "notes_on_the_results": {"notes": ["Through its 6 O, U shares corners with 2 U (U–O–U 130°) and 4 W. Through its 6 O, W shares corners with 4 U and 2 W (W–O–W 149°). That count leaves out Tl.", "The formation energy is relative to hcp Tl, uranium's fitted energy, W's fitted energy and O₂'s fitted energy.", "Occupations of the f and d shells' natural orbitals, out of 1 for each spin, with U = 1 eV on uranium and 3 eV on W: U, majority 0.99, 0.23, 0.22, 0.20, 0.08 × 2, 0.07 and minority 0.17 × 2, 0.15, 0.08 × 2, 0.07, 0.00; W, 0.40, 0.39, 0.33, 0.32 × 2 in both spins. These 5f orbitals are found without spin–orbit coupling, which would mix them, so the real states are combinations of them.", "The electrons with a U may settle in several states, and this is the lowest that a search found in this cell.", "Its band edges weren't searched for again with spin–orbit coupling, so its gap with that may be too wide."]}, "run_times": {"relaxation_and_ground_state": ["The learned potential PET-OMat, first guess at the structure, which DFT may not use (18 atoms): 9 s on 4 vCPUs (AMD EPYC).", "r²SCAN+U single point, 11 runs: from 11 s (18 atoms, 3×3×3 k-mesh, light settings) to 2.2 min (36 atoms, 16 k-points, spin-polarised, light settings) on 4 vCPUs, summing to 11 min.", "r²SCAN+U single point, 4 runs (36 atoms, 16 k-points, spin-polarised, light settings): 23 to 56 s each on 16 vCPUs, summing to 2.5 min.", "r²SCAN+U search for the lowest filling of the orbitals, 2 runs (spin-polarised, light settings): 78 s (36 atoms, 4 k-points) and 3.9 min (18 atoms, 2×2×2 k-mesh) on 4 vCPUs (Intel Xeon).", "r²SCAN+U relaxation, 4 runs (spin-polarised): from 59 s (18 atoms, 3×3×3 k-mesh, 9 steps) to 5.1 min (36 atoms, 64 k-points, 3 steps) on 16 vCPUs, summing to 9.1 min.", "r²SCAN+U single point with band energies, 4 runs (36 atoms, spin-polarised): from 47 s (18 k-points, bands at 13 k-points) to 2.0 min (64 k-points, bands at 54 k-points) on 16 vCPUs (Intel Xeon), summing to 5.3 min.", "r²SCAN+U+SOC single point with band energies (36 atoms, 18 k-points, bands at 13 k-points): 9.2 min on 16 vCPUs (Intel Xeon).", "Together these used 8.0 vCPU-hours."]}}